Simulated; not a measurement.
{"formula": "Ag6Ga", "space_group": "R-3", "property": "electric field gradients and quadrupole couplings", "method": {"name": "r²SCAN", "program": "dft", "known_error": "In our tests on 74 crystals, 83 quadrupole couplings of various elements lay typically 10% from the measured ones, and within 25% four times in five, though small ones can be far off."}, "notes": ["The gradients are for atoms at rest. Vzz is the tensor's principal value of largest size. A coupling is the size of eQVzz/h, for the isotope's tabulated quadrupole moment Q (Stone, IAEA, INDC(NDS)-0833, 2021)."], "caution": "Some of these results are doubtful; see the notes after them.", "values": {"sites": {"Ag": {"Vzz_1e21_V_per_m2": 0.9, "asymmetry": 0.6}, "Ga": {"Vzz_1e21_V_per_m2": 4.5, "asymmetry": 0.0, "Vzz_axis": "along c (towards a neighbouring Ga)", "isotope": "69Ga", "quadrupole_coupling_size_MHz": 18.6, "highest_NQR_line_MHz": 9.31}}}, "structure": {"cell": {"a": 12.069, "c": 2.863}, "sites": [["Ag", "18f", 0.0405, 0.2318, 0.7238], ["Ga", "3a", 0, 0, 0]], "relaxed_in": "r²SCAN", "starting_structure": "a guess, made by putting other elements into a known structure and scaling its cell"}, "ground_state": {"method": "r²SCAN", "program": "dft", "energy_above_hull_meV_per_atom": 32, "magnetic_order": "none"}, "notes_on_the_results": {"notes": ["By Löwdin's projections, Ga's p orbital along the axis of Vzz holds 0.73 electrons, and the two across it 0.94 each on average. These counts move charge from anions to cations, so they compare only between sites with like neighbours, and to about 0.03 electron. In our tests such counts followed large changes of a gradient, but not always those of about 10%.", "At Ag, a coarser mesh of k-points may change the gradient by up to a quarter, or by 0.04 × 10²¹ V/m² where it is small."]}, "run_times": {"this_property": ["r²SCAN single point with electric field gradients, 2 runs (7 atoms): 11 s (1,728 k-points) and 22 s (3,430 k-points) on 16 vCPUs (AMD EPYC).", "r²SCAN single point (7 atoms, 875 k-points): 30 s on 4 vCPUs (AMD EPYC).", "Together these used 11 vCPU-minutes."]}}